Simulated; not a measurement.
{"formula": "LiScSi2O6", "space_group": "C2/c", "property": "lattice thermal conductivity", "of": {"temperature_K": 300}, "method": {"name": "harmonic phonons by finite displacements in r²SCAN", "program": "Our DFT code for the forces and phonopy 4.13 for the interpolation, with our own scripts for the force constants and sums", "known_error": "In our tests of r²SCAN, 11 of 136 crystals with a measured structure had an imaginary mode, and in 7 crystals whose lowest mode was at 20i to 73i cm⁻¹, VASP's lay within 9 cm⁻¹ of it."}, "notes": ["Wavevectors q are in the reciprocal axes of the conventional cell.", "The remaining notes are on the crystal's structure and ground state.", "The gap in r²SCAN is typically 20 to 30% too narrow, by our tests."], "values": {"conductivity_W_per_m_K": null}, "structure": {"cell": {"a": 9.783, "b": 8.986, "c": 5.359, "beta": 110.36}, "sites": [["Li", "4e", 0, 0.2545, 0.25], ["Sc", "4e", 0, 0.6065, 0.25], ["Si", "8f", 0.2002, 0.0866, 0.7225], ["O", "8f", 0.1212, 0.4159, 0.1583], ["O", "8f", 0.1279, 0.2483, 0.6499], ["O", "8f", 0.1455, 0.0102, 0.948]], "relaxed_in": "r²SCAN", "starting_structure": "a measured one from the Crystallography Open Database"}, "ground_state": {"method": "r²SCAN", "program": "our DFT code", "energy_above_hull_meV_per_atom": 0, "magnetic_order": "none"}, "notes_on_the_results": {"notes": ["No conductivity was calculated, since the Boltzmann equation needs every phonon to be real.", "There are imaginary modes at 1 of the 6 wavevectors that were calculated. The lowest calculated mode is 28i cm⁻¹ at the zone-boundary point q = (1, 0, 0). It has 84% of its kinetic energy on O. O moves furthest. So the crystal would distort at 0 K, unless zero-point motion prevents it. Heat can make such a structure stable, which harmonic phonons can't show."]}, "run_times": {"this_property": ["Our DFT code, r²SCAN single point, 33 runs (20 atoms, 64 k-points): 19 to 29 s each on 4 vCPUs (AMD EPYC), summing to 13 min.", "Our DFT code, r²SCAN single point, 108 runs (40 atoms, 32 k-points): 12 to 24 s each on 16 vCPUs (AMD EPYC), summing to 29 min.", "Our DFT code, r²SCAN DFPT permittivity and Born charges with their ground state (20 atoms, 45 k-points, further k-points of its own for the field's response): 10 s on 16 vCPUs (AMD EPYC).", "phonopy, phonon spectrum and thermal properties from given force constants (20 atoms): 7 s on 4 vCPUs (AMD EPYC).", "phonopy, phonon density of states from given force constants (20 atoms): 4 s on 4 vCPUs (AMD EPYC).", "Together these used 8.8 vCPU-hours."]}}